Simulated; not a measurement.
{"series": "β-Hydride elimination from vinyl in MH(vinyl), in the gas", "what_changes": "the central atom, M", "about": "These values are gathered from the members' own records, and the series may have further members that aren't given here. A pair of members is compared in the methods that have both. The methods disagree on it if two put it in opposite orders, each by more than any stated margin, and it's otherwise too close to tell if one is within that margin. Signs are counted likewise. A percentage is null where the mean size is within the margin. Agreement between methods doesn't show that they're right.", "quantities": [{"quantity": "the reaction's enthalpy at 298 K, in kJ/mol", "methods_and_checks": ["Single points, in Gaussian bases, on PBE0-D3(BJ) structures, with shared vibrational and spin–orbit terms. CCSD(T) is in a triple-zeta basis, with MP2's correction to quadruple zeta. A member may never have been made. The check that follows covers only the members that are marked as within it. On 16 measured enthalpies of reductive elimination (of H2, CH4, SiH4 or a halogen, mostly from groups 13 and 14), ωB97M-V is off by a mean of 11 kJ/mol (3.7%), and passes the marks that were set beforehand."], "members": [{"member": "ZnH(vinyl)", "ωB97M-V": 160.8, "PBE0-D3(BJ)": 181.7, "r²SCAN-D4": 173.9, "ωB97M(2)": 160.4, "CCSD(T)": 164.4}, {"member": "SeH(vinyl)", "ωB97M-V": 133.8, "PBE0-D3(BJ)": 158.2, "r²SCAN-D4": 150.4, "ωB97M(2)": 131.1, "CCSD(T)": 128.5}, {"member": "TeH(vinyl)", "note": "In ωB97M-V, the saddle is a mixture of spins (⟨S²⟩ is 1.00, against 0.00 for a pure singlet), and its energy isn't corrected for that. Its own record has more doubts.", "ωB97M-V": 137.3, "PBE0-D3(BJ)": 160.2, "r²SCAN-D4": 152.2, "ωB97M(2)": 135.0, "CCSD(T)": 133.8}], "agreement": {"margin": 4.0, "all methods": {"on_each_member's_sign": {"agree": 3, "disagree": 0}, "on_each_pair's_order": {"agree": 2, "disagree": 0, "too_close_to_tell": 1}}, "PBE0-D3(BJ) against ωB97M-V": {"on_each_member's_sign": {"agree": 3, "disagree": 0}, "on_each_pair's_order": {"agree": 2, "disagree": 0, "too_close_to_tell": 1}, "mean_difference": 22.7, "mean_absolute_difference_as_percent_of_the_mean_size": 15.8, "mean_absolute_difference_in_changes_between_members_as_percent_of_their_mean_size": 13.0}, "r²SCAN-D4 against ωB97M-V": {"on_each_member's_sign": {"agree": 3, "disagree": 0}, "on_each_pair's_order": {"agree": 2, "disagree": 0, "too_close_to_tell": 1}, "mean_difference": 14.9, "mean_absolute_difference_as_percent_of_the_mean_size": 10.3, "mean_absolute_difference_in_changes_between_members_as_percent_of_their_mean_size": 13.0}, "ωB97M(2) against ωB97M-V": {"on_each_member's_sign": {"agree": 3, "disagree": 0}, "on_each_pair's_order": {"agree": 2, "disagree": 0, "too_close_to_tell": 1}, "mean_difference": -1.8, "mean_absolute_difference_as_percent_of_the_mean_size": 1.3, "mean_absolute_difference_in_changes_between_members_as_percent_of_their_mean_size": 8.5}, "CCSD(T) against ωB97M-V": {"on_each_member's_sign": {"agree": 3, "disagree": 0}, "on_each_pair's_order": {"agree": 2, "disagree": 0, "too_close_to_tell": 1}, "mean_difference": -1.73, "mean_absolute_difference_as_percent_of_the_mean_size": 2.9, "mean_absolute_difference_in_changes_between_members_as_percent_of_their_mean_size": 33.0}}}, {"quantity": "the saddle point's enthalpy over the separate reactants at 298 K, in kJ/mol", "methods_and_checks": ["Single points, in Gaussian bases, on PBE0-D3(BJ) structures, with shared vibrational and spin–orbit terms. CCSD(T) is in a triple-zeta basis, with MP2's correction to quadruple zeta. A member may never have been made. The check that follows covers only the members that are marked as within it. A check on 9 measured activation energies (of β-hydride elimination from alkyls of B, Al and Ga, and of the decay of SiH4, Si2H6 and GeH4) missed its marks, as only 5 gave a saddle in PBE0. With ωB97M-V added for such saddles, 9 of the same cases give one, and ωB97M-V is off by a mean of 10 kJ/mol (6.3%), and most on Si2H6, whose saddle lies under its products. Its changes between like molecules are 83% off, and too few are clear for a verdict."], "members": [{"member": "ZnH(vinyl)", "ωB97M-V": 228.3, "PBE0-D3(BJ)": 229.6, "r²SCAN-D4": 210.8, "ωB97M(2)": 229.0, "CCSD(T)": 228.2}, {"member": "SeH(vinyl)", "ωB97M-V": 338.1, "PBE0-D3(BJ)": 327.9, "r²SCAN-D4": 311.2, "ωB97M(2)": 339.2, "CCSD(T)": 328.5}, {"member": "TeH(vinyl)", "note": "In ωB97M-V, the saddle is a mixture of spins (⟨S²⟩ is 1.00, against 0.00 for a pure singlet), and its energy isn't corrected for that. Its own record has more doubts.", "ωB97M-V": 251.0, "PBE0-D3(BJ)": 251.6, "r²SCAN-D4": 237.0, "ωB97M(2)": 262.5}], "agreement": {"margin": 4.0, "all methods": {"on_each_member's_sign": {"agree": 3, "disagree": 0}, "on_each_pair's_order": {"agree": 3, "disagree": 0}}, "PBE0-D3(BJ) against ωB97M-V": {"on_each_member's_sign": {"agree": 3, "disagree": 0}, "on_each_pair's_order": {"agree": 3, "disagree": 0}, "mean_difference": -2.77, "mean_absolute_difference_as_percent_of_the_mean_size": 1.5, "mean_absolute_difference_in_changes_between_members_as_percent_of_their_mean_size": 10.5}, "r²SCAN-D4 against ωB97M-V": {"on_each_member's_sign": {"agree": 3, "disagree": 0}, "on_each_pair's_order": {"agree": 3, "disagree": 0}, "mean_difference": -19.5, "mean_absolute_difference_as_percent_of_the_mean_size": 7.1, "mean_absolute_difference_in_changes_between_members_as_percent_of_their_mean_size": 11.7}, "ωB97M(2) against ωB97M-V": {"on_each_member's_sign": {"agree": 3, "disagree": 0}, "on_each_pair's_order": {"agree": 3, "disagree": 0}, "mean_difference": 4.43, "mean_absolute_difference_as_percent_of_the_mean_size": 1.6, "mean_absolute_difference_in_changes_between_members_as_percent_of_their_mean_size": 9.8}, "CCSD(T) against ωB97M-V": {"on_each_member's_sign": {"agree": 2, "disagree": 0}, "on_each_pair's_order": {"agree": 1, "disagree": 0}, "mean_difference": -4.85, "mean_absolute_difference_as_percent_of_the_mean_size": 1.7, "mean_absolute_difference_in_changes_between_members_as_percent_of_their_mean_size": 8.7}}}]}